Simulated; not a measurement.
{"formula": "MnSe2", "space_group": "Pa-3", "property": "relaxed structure and ground state", "method": {"name": "LDA", "program": "dft", "in_general": "The crystal is relaxed with density functional theory in a plane-wave PAW code, using LDA, the local density approximation, with spin. DFT starts from a learned potential's guess (PET-MAD or PET-OMat) where that lies near the starting structure, and from the starting structure too where the guess goes far. A few collinear magnetic orders are tried wherever a moment survives, and the relaxation keeps the starting symmetry unless such an order lowers it. All this is at 0 K, for perfectly ordered crystals, without zero-point energy, spin–orbit coupling, a Hubbard U or long-range dispersion forces.", "caveats": ["The ground state's runs didn't search the filling of the open d or f shell, so a state of lower energy, perhaps with a gap, may have been missed.", "Its PAW files were made for PBE, and in tests two programs' LDA formation energies typically differed by 0.01 eV per atom, and by 0.02 in oxides."]}, "structure": {"cell": {"a": 5.76}, "sites": [["Mn", "4a", 0, 0, 0], ["Se", "8c", 0.3711, 0.3711, 0.3711]], "relaxed_in": "LDA", "starting_structure": "a measured one from the Crystallography Open Database", "before_relaxation": {"space_group": "Pa-3", "cell": {"a": 6.417}, "sites": [["Mn", "4a", 0, 0, 0], ["Se", "8c", 0.393, 0.393, 0.393]]}}, "values": {"volume_Å3_per_atom": 15.93, "density_g_per_cm3": 7.4, "formation_energy_eV_per_atom": -0.338, "band_gap_eV": 0.0, "magnetic_order": "antiferromagnetic", "net_spin_moment_μB_per_formula_unit": 0.0, "largest_atomic_spin_moment_μB": 1.39}, "measured": ["Measured at an unlisted temperature: a = 6.417 Å (Elliott, Journal of the American Chemical Society, 1937; COD 1010097). Cells that old were often given in kX units, and so may be 0.2% too short. The relaxed volume is 27.7% smaller. In the measured cell, the relaxed fractional coordinates put every atom within 0.25 Å of its measured place."], "notes_on_the_results": {"notes": ["Relaxed MnSe₂: space group Pa-3, 12 atoms in the primitive cell, 15.93 Å³ per atom, 7.40 g/cm³", "Neighbours: Mn has 6 Se at 2.38 Å [MnSe₆ octahedron, angles 84 to 96°]. Se has 3 Mn at 2.38 Å and 1 Se at 2.57 Å.", "DFT ends in this structure both from the starting structure and from a learned potential's guess.", "Formation energy: −0.338 eV per atom, from α-Mn (space group I-43m) and trigonal Se (space group P3_121).", "Magnetism: undecided, since the lowest states are too close to rank with confidence. One has a net moment of 0.6 μB per formula unit, and the results here are for another, which is antiferromagnetic, with no net moment. Spins are opposed in 2/3 of the Mn–Mn pairs at 4.07 Å and in none at 5.76 Å. The spins form alternating (100) layers, 2.9 Å apart. The moments within atomic spheres, whose radii are about 0.4 of each atom's shortest bond and so grow with it, are Mn ±1.39 μB.", "This is the lowest state found from 26 collinear starts. On the structure relaxed from parallel spins, rougher runs with fewer k-points give the states these energies in meV per Mn, by the share of Mn–Mn pairs that are opposed: this order (2/3 at 4.06 Å and none at 5.74 Å), −3.2; 2/3 at 4.06 Å and 1/3 at 5.74 Å, −1.8; half at 4.06 Å and none at 5.74 Å, −0.6; parallel (1.1 μB on Mn), 0. With each relaxed and with the full k-points, this state lies 5.4 meV per Mn below parallel spins. The list leaves out further states, from +18.0 up.", "This order strains the crystal by up to 0.2%, which is averaged out in the structure above.", "Band gap (LDA): none, so it is a metal. The density of states at the Fermi level, averaged over about 0.1 eV, is 0.87 per eV per atom."]}, "run_times": {"this_calculation": ["LDA single point, 22 runs (12 atoms): from 4 s (250 k-points, light settings) to 15 s (250 k-points, spin-polarised, light settings) on 4 vCPUs (AMD EPYC), summing to 2.9 min.", "LDA single point, 16 runs (spin-polarised): from 5 s (24 atoms, 4×4×4 k-mesh, light settings) to 31 s (24 atoms, 216 k-points) on 16 vCPUs (AMD EPYC), summing to 3.8 min.", "LDA relaxation, 8 runs (spin-polarised): from 6 s (12 atoms, 250 k-points, 5 steps) to 46 s (24 atoms, 100 k-points, 6 steps) on 16 vCPUs (AMD EPYC), summing to 2.8 min.", "LDA relaxation, 2 runs (12 atoms, spin-polarised): 7 s (5×5×5 k-mesh, 2 steps) and 17 s (54 k-points, 8 steps) on 4 vCPUs (AMD EPYC).", "LDA single point with band energies (12 atoms, 432 k-points, bands at 298 k-points, spin-polarised): 27 s on 16 vCPUs (AMD EPYC).", "Together these used 2.1 vCPU-hours."]}}